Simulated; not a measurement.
{"subject": "A step of wet etching: the Al–Sb bond of AlCl₂(H₂O)–SbH₂, attacked in water by H₃O⁺ (hydrolysis), with 3 further water molecules", "context": "The cluster is a free molecule that stands for one site of AlSb, with no lattice to hold it. A metal starts with at most four neighbours here, fewer than it has in many solids, and so may react far more easily than its film. Its levels include its uptake of water, which is taken to be fast, so they aren't like for like with a nonmetal's. It can take up only the case's own few waters, which it shares with any second metal, so it may still have too few. The etchant is met in acid baths. Clusters and etchants are crossed systematically, so this needn't be a workable etch, and one step's rate isn't a film's etch rate.", "cluster_smiles": "[OH2]->[Al:1]([Cl])([Cl])[SbH2:2]", "etchant_smiles": "[OH3+:3]", "numbered_atoms": "1 is the centre, 2 leaves it, and 3 or an atom like it attacks. Protons on N, O, S and halogens are free to move, so the names are of the starting forms.", "total_charge": 1, "method": {"search": "A learned potential (OrbMol-v2), with a correction for the solvent that we fitted to DFT, searched at random for the complexes, intermediates and saddles, with protons passing directly or by way of the other molecules. It kept only paths on which the named etchant breaks the named bond, though a water may bind the centre too, and which leave the cluster's other bonds whole. So an attack by another of the molecules, on another bond or on a capping group may be faster. Most of that search ran on a quicker network that we taught to copy the potential, which then refined the lowest. A second search tried more of the waters on each metal, and other ways of sharing them and their protons, at the minima and saddles of the likelier paths, and a third did so again at those that then seemed to decide the barrier. DFT converged those that seemed clearly lower, and ωB97M-V chose among them. B3LYP-D4 binds each of a metal's ligands about 10 kJ/mol more weakly than ωB97M-V. That, and its liking for H₃O⁺, were then allowed for in choosing those forms, the paths and the side wells. All structures are closed shells, so no path by way of radicals, or of the solid's own electrons and holes, was searched.", "structures_and_vibrations": "B3LYP-D4 in PySCF, in a C-PCM continuum of water with SMD's radii (but at least 2 Å for metals), then converged the lowest candidates, followed each saddle downhill to both its ends by relaxations in short steps, and gave the vibrations, by differences of its forces. Its basis is def2-SVP on H to F, and def2-TZVP on heavier atoms without the main groups' f functions, with diffuse functions on N, chalcogens and halogens. Every structure, vibration and energy here is from DFT or beyond. ", "energies": "Final energies are single points by PySCF, in the def2-TZVPD basis with density fitting, in SMD's continuum of water at 25 °C, with SMD18's radii for Br and I and at least 2 Å for each metal. Elements past Kr have def2's scalar-relativistic core potentials, and there is no other relativity, no spin–orbit coupling and no counterpoise correction. The second continuum is C-PCM, with 1.2 times the van der Waals radii (1.32 Å for H, and at least 2.4 Å for metals) and no surface tensions. The values in a vacuum are on the same structures. There most ions with two or more negative charges don't bind their last electrons, which only the basis holds in. CCSD(T) is a composite estimate of its basis limit in a vacuum, with ωB97M-V's solvation energy added: Hartree–Fock in quadruple zeta, MP2's correlation extrapolated from triple and quadruple zeta (both by PySCF), and Psi4's DLPNO-CCSD(T) less its local MP2 in triple zeta, with its normal cut-offs, but for a tight one on pairs and looser ones on triples. The bases are jun-cc-pV(n+d)Z for H, B to F and Al to Cl, cc-pwCVnZ for the d block, and aug-cc-pwCVnZ less its highest diffuse shell for the heavier p block, with core potentials from Cu on. The d block's outer cores and the heavier p block's d shells are correlated, and other cores are frozen. On 14 small reactions of ours, the local approximation was 0.014 eV (0.6% of their mean size) from canonical CCSD(T) on average, and at most 0.04 eV (3%), and bound every complex a little too weakly.", "charges_and_bond_orders": "Charges, Wiberg's bond orders (both in intrinsic atomic orbitals) and frontier levels are ωB97M-V's in SMD. Atoms are numbered by their lines in that point's own structure, and angles are in degrees.", "free_energies": "A free energy adds to each method's energy the zero-point and thermal terms of a rigid rotor and harmonic oscillator, with Grimme's free-rotor entropy for soft modes, at 1 mol/L. Each state is the lowest arrangement that was found for it, with no symmetry number or entropy of conformers, so values are for one bond. Changes of conformer and of hydrogen bonds, the moves of protons away from an intermediate's centre or within the reactants' and products' complexes, and a metal's uptake of water are all taken to be fast.", "barriers_and_rates": "The barrier is the largest rise in free energy along the path, from the separate reactants, their complex, or any intermediate that is reached before that rise's top. B3LYP-D4, with estimated thermal terms, judges which minima off the path are so reached. But where such a minimum seemed deep enough to raise the barrier, and its way in lay within about 30 kJ/mol of that top, ωB97M-V at 25 °C settles it for all methods. Every method's barrier is along the path that is lowest by ωB97M-V, which needn't be its own lowest. Rates are Eyring's, with no tunnelling or recrossing. The continuum is that of pure water at 25 °C at every temperature, which is a rough stand-in for a hot or concentrated bath, and its own entropy is counted in the energy. Bringing molecules together costs a gas's entropy here, so a barrier from the separate reactants probably grows too fast with temperature, by roughly 15 kJ/mol in 100 K, and these rates give no reliable activation energy."}, "known_errors": "These calculations missed their check against measurements, in every method. On 31 measured rates of molecules in water, ωB97M-V's barriers are 13 kJ/mol (17%) off on average, which is over a hundredfold in rate. It orders 49 of 53 clearly different pairs of molecules' rates rightly, but its differences are about as far off as the measured ones are large. Against 19 etch rates of Si, Ge and their compounds, each taken as one site's barrier, it's 27 kJ/mol (30%) off, and orders only 16 of 21 clear pairs rightly, so it doesn't predict selectivities. Its 22 activation energies are 30 kJ/mol (51%) too low on average. No molecule tested an oxidation, fluoride's attack on Si, or any bond of Si or Ge but Si–O, and nothing tested HfO₂, ZrO₂, a low-k film or any III–V compound but AlN. For metals, ωB97M-V's barriers are 15 kJ/mol (29%) too low on average for eight exchanges on dissolved Al and Ga. Against nine etch rates of metals' oxides they are 44 (54%) too low, and order only 8 of 14 clear pairs rightly. Water's own path also runs in such a bath, so a barrier above water's doesn't mean that this etchant slows the step. In our own tests, three new searches in place of the one, with an earlier and less thorough way of following them up, moved 102 barriers by 4 kJ/mol (6%) on average, 13 of them by over 10, and by at most 26. Converging and vibrating the structures again in a triple-zeta basis on every atom moved 21 smaller cases' barriers by 1.2 kJ/mol (1.4%) on average, and by at most 4. The forces leave out the grid's response. Adding it, on a finer grid, moved 34 structures' free energies by 0.3 kJ/mol on average (0.4% of a typical barrier), and by at most 3.", "separate_reactants": {"about": "The zero of every level is the cluster alone at 1 mol/L, and the etchant together with its waters at 1 mol/L, each in the continuum. Its metal has taken up no more water there, so the other levels include any that it then binds.", "cluster": {"centre": "Al2", "centre's_charge": 0.91, "centre's_neighbours": [{"atoms": "Al2–Sb5", "group": "SbH₂, which leaves", "length_ang": 2.647, "bond_order": 0.93, "charge": 0.02}, {"atoms": "Al2–O1", "group": "OH₂", "length_ang": 1.894, "bond_order": 0.38, "charge": -0.7, "hydrogen_bonds_accepted": 0, "angle_from_the_leaving_atom": 109}, {"atoms": "Al2–Cl3", "group": "Cl", "length_ang": 2.176, "bond_order": 0.78, "charge": -0.48, "hydrogen_bonds_accepted": 0, "angle_from_the_leaving_atom": 115}, {"atoms": "Al2–Cl4", "group": "Cl", "length_ang": 2.172, "bond_order": 0.79, "charge": -0.47, "hydrogen_bonds_accepted": 0, "angle_from_the_leaving_atom": 116}], "highest_filled_eV": -8.376, "lowest_empty_eV": 0.508}, "etchant_with_its_waters": {"molecules": "H₃O⁺ + 3 H₂O", "highest_filled_eV": -12.24, "imaginary_modes_counted_as_real_per_cm": ["30i"]}}, "mechanism": "hydrolysis, in which the metal's uptake of water isn't counted as a step of its own", "lowest_path_found": [{"point": "the reactants' complex", "molecules": "AlSbH₄OCl₂ + H₃O⁺ + 3 H₂O", "free_energy_at_25_C_kJ_per_mol": {"ωB97M-V": 24.2, "PBE0-D3(BJ)": 15.2, "r²SCAN-D4": 16.3, "LC-ωPBE-D3(BJ)": 23.5, "ωB97M-V in C-PCM": 31.5}, "energy_without_thermal_terms_by_ωB97M-V_kJ_per_mol": -46.8, "centre": "Al2", "centre's_charge": 0.9, "centre's_neighbours": [{"atoms": "Al2–Sb5", "group": "SbH₂, which leaves", "length_ang": 2.651, "bond_order": 0.93, "charge": 0.03}, {"atoms": "Al2–Cl3", "group": "Cl", "length_ang": 2.21, "bond_order": 0.72, "charge": -0.46, "hydrogen_bonds_accepted": 1, "angle_from_the_leaving_atom": 112}, {"atoms": "Al2–Cl4", "group": "Cl", "length_ang": 2.172, "bond_order": 0.8, "charge": -0.47, "hydrogen_bonds_accepted": 0, "angle_from_the_leaving_atom": 117}, {"atoms": "Al2–O7", "group": "OH₂", "length_ang": 1.844, "bond_order": 0.43, "charge": -0.74, "hydrogen_bonds_accepted": 0, "angle_from_the_leaving_atom": 111}]}, {"point": "saddle 1", "what": "Between the two ends of its descents, Al2–Sb5 breaks and H15 moves from O6 to Sb5.", "unstable_mode_per_cm": "1146i", "that_mode_mostly_changes": ["O6–H15", "Sb5–H15"], "free_energy_at_25_C_kJ_per_mol": {"ωB97M-V": 39.9, "PBE0-D3(BJ)": 44.7, "r²SCAN-D4": 35.2, "LC-ωPBE-D3(BJ)": 36.3, "ωB97M-V in C-PCM": 32.1}, "energy_without_thermal_terms_by_ωB97M-V_kJ_per_mol": -20.4, "centre": "Al2", "centre's_charge": 1.01, "centre's_neighbours": [{"atoms": "Al2–Sb5", "group": "SbH₃, which leaves", "length_ang": 2.778, "bond_order": 0.66, "charge": 0.13}, {"atoms": "Al2–O1", "group": "OH₂", "length_ang": 1.948, "bond_order": 0.35, "charge": -0.71, "hydrogen_bonds_accepted": 0, "angle_from_the_leaving_atom": 90}, {"atoms": "Al2–Cl3", "group": "Cl", "length_ang": 2.286, "bond_order": 0.63, "charge": -0.55, "hydrogen_bonds_accepted": 0, "angle_from_the_leaving_atom": 96}, {"atoms": "Al2–Cl4", "group": "Cl", "length_ang": 2.287, "bond_order": 0.62, "charge": -0.55, "hydrogen_bonds_accepted": 0, "angle_from_the_leaving_atom": 90}, {"atoms": "Al2–O8", "group": "OH₂", "length_ang": 1.988, "bond_order": 0.33, "charge": -0.69, "hydrogen_bonds_accepted": 0, "angle_from_the_leaving_atom": 93}, {"atoms": "Al2–O9", "group": "OH₂", "length_ang": 1.982, "bond_order": 0.33, "charge": -0.69, "hydrogen_bonds_accepted": 0, "angle_from_the_leaving_atom": 177}], "other_changing_bonds": [{"atoms": "Sb5–H15", "length_ang": 1.974, "bond_order": 0.55}, {"atoms": "O6–H15", "length_ang": 1.247, "bond_order": 0.38}], "other_imaginary_modes_counted_as_real_per_cm": ["13i"]}, {"point": "the products' complex", "molecules": "AlH₈O₄Cl₂⁺ + SbH₃ + H₂O", "free_energy_at_25_C_kJ_per_mol": {"ωB97M-V": -94.9, "PBE0-D3(BJ)": -67.5, "r²SCAN-D4": -86.9, "LC-ωPBE-D3(BJ)": -85.2, "ωB97M-V in C-PCM": -92.2}, "energy_without_thermal_terms_by_ωB97M-V_kJ_per_mol": -158.4, "centre": "Al2", "centre's_charge": 1.22, "centre's_neighbours": [{"atoms": "Al2–Sb5", "group": "SbH₃, which leaves", "length_ang": 4.663, "bond_order": 0, "charge": 0.35}, {"atoms": "Al2–O1", "group": "OH₂", "length_ang": 1.952, "bond_order": 0.34, "charge": -0.71, "hydrogen_bonds_accepted": 0}, {"atoms": "Al2–Cl3", "group": "Cl", "length_ang": 2.273, "bond_order": 0.66, "charge": -0.55, "hydrogen_bonds_accepted": 0}, {"atoms": "Al2–Cl4", "group": "Cl", "length_ang": 2.263, "bond_order": 0.67, "charge": -0.54, "hydrogen_bonds_accepted": 0}, {"atoms": "Al2–O6", "group": "OH₂", "length_ang": 1.958, "bond_order": 0.34, "charge": -0.68, "hydrogen_bonds_accepted": 0}, {"atoms": "Al2–O7", "group": "OH₂", "length_ang": 1.946, "bond_order": 0.35, "charge": -0.71, "hydrogen_bonds_accepted": 0}, {"atoms": "Al2–O9", "group": "OH₂", "length_ang": 1.962, "bond_order": 0.33, "charge": -0.69, "hydrogen_bonds_accepted": 0}]}], "barrier": {"at_25_C_kJ_per_mol": {"ωB97M-V": 39.9, "PBE0-D3(BJ)": 44.7, "r²SCAN-D4": 35.2, "LC-ωPBE-D3(BJ)": 36.3, "ωB97M-V in C-PCM": 32.1}, "range_over_the_methods_kJ_per_mol": 12.6, "that_range_as_percent_of_ωB97M-V's_barrier": 32, "by_ωB97M-V_it_runs": "from the separate reactants to saddle 1", "its_parts_by_ωB97M-V_kJ_per_mol": {"energy_in_a_vacuum": -67.3, "the_continuum": 46.9, "zero_point_energy": 0.3, "thermal_enthalpy": -3.2, "minus_T_times_entropy": 63.2}, "the_same_rise_by_the_structures'_B3LYP-D4_kJ_per_mol": 62.3}, "rates": [{"celsius": 25, "barrier_by_ωB97M-V_kJ_per_mol": 39.9, "log10_of_the_rate_per_second_with_1_mol_per_L_of_etchant": {"ωB97M-V": 5.8, "PBE0-D3(BJ)": 5.0, "r²SCAN-D4": 6.6, "LC-ωPBE-D3(BJ)": 6.4, "ωB97M-V in C-PCM": 7.2}}, {"celsius": 80, "barrier_by_ωB97M-V_kJ_per_mol": 50.8, "log10_of_the_rate_per_second_with_1_mol_per_L_of_etchant": {"ωB97M-V": 5.4, "PBE0-D3(BJ)": 4.6, "r²SCAN-D4": 6.0, "LC-ωPBE-D3(BJ)": 5.9, "ωB97M-V in C-PCM": 6.5}}, {"celsius": 160, "barrier_by_ωB97M-V_kJ_per_mol": 66.3, "log10_of_the_rate_per_second_with_1_mol_per_L_of_etchant": {"ωB97M-V": 5.0, "PBE0-D3(BJ)": 4.4, "r²SCAN-D4": 5.5, "LC-ωPBE-D3(BJ)": 5.4, "ωB97M-V in C-PCM": 5.8}}], "another_path": {"mechanism": "hydrolysis, in which the metal's uptake of water isn't counted as a step of its own", "points": ["the reactants' complex", {"point": "saddle 2", "what": "Between the two ends of its descents, H19 moves from O8 to Sb5.", "unstable_mode_per_cm": "1127i", "that_mode_mostly_changes": ["O8–H19", "Sb5–H19"], "free_energy_at_25_C_kJ_per_mol": {"ωB97M-V": 43.3, "PBE0-D3(BJ)": 48.7, "r²SCAN-D4": 39.2, "LC-ωPBE-D3(BJ)": 40.4, "ωB97M-V in C-PCM": 37.6}, "energy_without_thermal_terms_by_ωB97M-V_kJ_per_mol": -16.9, "centre": "Al2", "centre's_charge": 0.99, "centre's_neighbours": [{"atoms": "Al2–Sb5", "group": "SbH₃, which leaves", "length_ang": 2.767, "bond_order": 0.67, "charge": 0.14}, {"atoms": "Al2–O1", "group": "OH₂", "length_ang": 1.988, "bond_order": 0.32, "charge": -0.69, "hydrogen_bonds_accepted": 0, "angle_from_the_leaving_atom": 171}, {"atoms": "Al2–Cl3", "group": "Cl", "length_ang": 2.278, "bond_order": 0.65, "charge": -0.54, "hydrogen_bonds_accepted": 0, "angle_from_the_leaving_atom": 94}, {"atoms": "Al2–Cl4", "group": "Cl", "length_ang": 2.287, "bond_order": 0.64, "charge": -0.55, "hydrogen_bonds_accepted": 0, "angle_from_the_leaving_atom": 96}, {"atoms": "Al2–O7", "group": "OH₂", "length_ang": 1.972, "bond_order": 0.33, "charge": -0.71, "hydrogen_bonds_accepted": 0, "angle_from_the_leaving_atom": 88}, {"atoms": "Al2–O9", "group": "OH₂", "length_ang": 1.994, "bond_order": 0.31, "charge": -0.7, "hydrogen_bonds_accepted": 0, "angle_from_the_leaving_atom": 93}], "other_changing_bonds": [{"atoms": "Sb5–H19", "length_ang": 1.972, "bond_order": 0.55}, {"atoms": "O8–H19", "length_ang": 1.248, "bond_order": 0.38}], "other_imaginary_modes_counted_as_real_per_cm": ["68i"]}, {"point": "intermediate 1", "what": "an intermediate with the bond whole, and no new group other than water on the metal", "molecules": "AlSbH₉O₃Cl₂⁺ + 2 H₂O", "free_energy_at_25_C_kJ_per_mol": {"ωB97M-V": -53.3, "PBE0-D3(BJ)": -36.1, "r²SCAN-D4": -47.5, "LC-ωPBE-D3(BJ)": -52.6, "ωB97M-V in C-PCM": -48.1}, "energy_without_thermal_terms_by_ωB97M-V_kJ_per_mol": -115.9, "centre": "Al2", "centre's_charge": 1.13, "centre's_neighbours": [{"atoms": "Al2–Sb5", "group": "SbH₃, which leaves", "length_ang": 3.113, "bond_order": 0.35, "charge": 0.48}, {"atoms": "Al2–O1", "group": "OH₂", "length_ang": 1.925, "bond_order": 0.35, "charge": -0.69, "hydrogen_bonds_accepted": 0, "angle_from_the_leaving_atom": 175}, {"atoms": "Al2–Cl3", "group": "Cl", "length_ang": 2.246, "bond_order": 0.69, "charge": -0.52, "hydrogen_bonds_accepted": 0, "angle_from_the_leaving_atom": 89}, {"atoms": "Al2–Cl4", "group": "Cl", "length_ang": 2.257, "bond_order": 0.67, "charge": -0.52, "hydrogen_bonds_accepted": 0, "angle_from_the_leaving_atom": 86}, {"atoms": "Al2–O7", "group": "OH₂", "length_ang": 1.921, "bond_order": 0.36, "charge": -0.71, "hydrogen_bonds_accepted": 0, "angle_from_the_leaving_atom": 86}, {"atoms": "Al2–O9", "group": "OH₂", "length_ang": 1.892, "bond_order": 0.38, "charge": -0.73, "hydrogen_bonds_accepted": 0, "angle_from_the_leaving_atom": 86}], "imaginary_modes_counted_as_real_per_cm": ["14i"]}, {"point": "saddle 3", "what": "Between the two ends of its descents, Al2–Sb5 breaks.", "unstable_mode_per_cm": "34i", "that_mode_mostly_changes": ["Al2–Sb5"], "free_energy_at_25_C_kJ_per_mol": {"ωB97M-V": -10.2, "PBE0-D3(BJ)": -2.2, "r²SCAN-D4": -9.1, "LC-ωPBE-D3(BJ)": -13.7, "ωB97M-V in C-PCM": 1.1}, "energy_without_thermal_terms_by_ωB97M-V_kJ_per_mol": -67.6, "centre": "Al2", "centre's_charge": 1.12, "centre's_neighbours": [{"atoms": "Al2–Sb5", "group": "SbH₃, which leaves", "length_ang": 2.925, "bond_order": 0.48, "charge": 0.53}, {"atoms": "Al2–O1", "group": "OH₂", "length_ang": 1.896, "bond_order": 0.38, "charge": -0.72, "hydrogen_bonds_accepted": 0, "angle_from_the_leaving_atom": 81}, {"atoms": "Al2–Cl3", "group": "Cl", "length_ang": 2.225, "bond_order": 0.71, "charge": -0.49, "hydrogen_bonds_accepted": 0, "angle_from_the_leaving_atom": 82}, {"atoms": "Al2–Cl4", "group": "Cl", "length_ang": 2.199, "bond_order": 0.76, "charge": -0.49, "hydrogen_bonds_accepted": 0, "angle_from_the_leaving_atom": 140}, {"atoms": "Al2–O8", "group": "OH₂", "length_ang": 1.805, "bond_order": 0.46, "charge": -0.76, "hydrogen_bonds_accepted": 0, "angle_from_the_leaving_atom": 105}], "other_imaginary_modes_counted_as_real_per_cm": ["27i"]}, "the products' complex"], "barrier_at_25_C_kJ_per_mol": {"ωB97M-V": 43.3, "PBE0-D3(BJ)": 48.7, "r²SCAN-D4": 39.2, "LC-ωPBE-D3(BJ)": 40.4, "ωB97M-V in C-PCM": 49.2}}, "net_reaction": {"about": "That bond's reaction with the neutral reagent, between separate molecules in the continuum with no explicit water, each at 1 mol/L but for water, which is pure. Against eight measured equilibria, ωB97M-V's net reactions are 28 kJ/mol (109%) too favourable for the four in which HF replaces a borate's OH, and 6 (47%) off on average for the rest.", "smiles": "O + [OH2]->[Al]([Cl])([Cl])[SbH2] >> [OH][Al](<-[OH2])([Cl])[Cl] + [SbH3]", "free_energy_at_25_C_kJ_per_mol": {"ωB97M-V": -84.5, "PBE0-D3(BJ)": -68.4, "r²SCAN-D4": -86.1, "LC-ωPBE-D3(BJ)": -75.9, "CCSD(T)": -81.3, "ωB97M-V in C-PCM": -85.9}, "energy_without_thermal_terms_by_ωB97M-V_kJ_per_mol": -63.0}, "starts_in_the_search": 9543, "series": ["AlCl₂(H₂O) bound to an element of group V, in which what changes is the group that leaves", "AlCl₂(H₂O)–SbH₂ with each etchant"], "structures_ang": {"the separate cluster": ["O -0.178 -0.324 -1.407", "Al 0.128 -0.786 0.405", "Cl 2.084 -1.737 0.403", "Cl -1.398 -2.296 0.731", "Sb -0.046 1.401 1.887", "H -0.087 -0.965 -2.138", "H 0.111 0.547 -1.736", "H 0.892 2.291 0.751", "H -1.506 1.868 1.105"], "the reactants' complex": ["O -1.963 -0.739 0.608", "Al 0.692 2.157 0.040", "Cl -1.456 2.256 -0.470", "Cl 1.777 3.223 -1.510", "Sb 1.174 2.891 2.542", "O -1.605 -2.070 -1.444", "O 1.172 0.396 -0.226", "O 0.569 -0.783 -2.490", "O 0.321 -1.031 1.851", "H -1.839 -1.320 -0.295", "H -1.941 0.209 0.339", "H 0.223 1.590 3.153", "H 2.598 1.926 2.598", "H -1.134 -0.888 1.170", "H -2.362 -2.036 -2.051", "H -0.847 -1.647 -1.921", "H 0.957 -0.232 0.522", "H 0.982 -0.068 -1.102", "H 0.348 -0.125 -3.171", "H 1.266 -1.335 -2.882", "H 0.621 -1.917 2.110", "H 0.446 -0.455 2.628"], "saddle 1": ["O -0.361 1.526 0.381", "Al -0.808 0.342 -1.099", "Cl -3.033 0.589 -0.631", "Cl 1.389 0.259 -1.726", "Sb -0.429 -1.874 0.532", "O 1.509 -1.243 2.996", "O 1.872 1.143 1.837", "O -1.288 -0.759 -2.684", "O -0.982 1.945 -2.253", "H -1.074 1.690 1.020", "H 0.476 1.381 0.909", "H 0.158 -3.162 -0.420", "H -1.888 -2.651 0.956", "H 2.322 -1.780 2.952", "H 0.744 -1.661 2.106", "H 1.745 -0.335 2.641", "H 2.029 1.888 2.442", "H 2.644 1.131 1.246", "H -0.649 -1.441 -2.956", "H -2.160 -1.193 -2.661", "H -0.350 2.050 -2.985", "H -1.865 2.155 -2.604"], "the products' complex": ["O -1.021 1.536 -1.285", "Al -0.368 1.272 0.535", "Cl -2.126 2.499 1.292", "Cl 0.696 0.990 2.512", "Sb 0.656 -3.146 1.620", "O -1.464 -0.342 0.697", "O 0.981 0.163 -0.324", "O -0.065 -0.527 -2.683", "O 0.756 2.840 0.180", "H -0.833 0.828 -1.958", "H -1.951 1.798 -1.377", "H 1.205 -3.434 3.217", "H 1.004 -4.749 1.123", "H 0.410 -0.414 -3.522", "H -1.025 -1.197 0.897", "H -0.587 -1.341 -2.779", "H 1.466 -0.478 0.221", "H 0.764 -0.271 -1.191", "H 2.196 -2.576 1.117", "H -2.245 -0.285 1.275", "H 0.472 3.473 -0.502", "H 1.080 3.360 0.935"], "saddle 2": ["O 1.703 -0.384 2.611", "Al 0.248 -0.799 1.321", "Cl 1.698 -2.125 0.170", "Cl -0.620 -2.409 2.692", "Sb -1.725 -0.980 -0.611", "O 1.211 1.057 -2.259", "O 0.877 0.837 0.416", "O -1.174 0.559 -3.360", "O -0.782 0.527 2.396", "H 2.416 -1.039 2.704", "H 1.455 -0.106 3.509", "H -3.241 -0.622 0.087", "H -2.054 -2.634 -0.856", "H 1.849 0.393 -2.572", "H 1.624 1.915 -2.457", "H -1.716 1.369 -3.412", "H 0.985 0.879 -0.574", "H 1.673 1.239 0.801", "H -1.556 -0.074 -2.354", "H -0.262 0.845 -3.058", "H -1.574 0.195 2.853", "H -1.033 1.357 1.955"], "intermediate 1": ["O 1.527 0.100 2.773", "Al 0.448 -0.694 1.390", "Cl 1.745 -2.520 1.222", "Cl -1.108 -1.646 2.718", "Sb -1.265 -1.767 -0.977", "O 0.704 0.943 -2.353", "O 1.510 0.172 0.043", "O -1.104 2.272 -0.787", "O -0.637 0.853 1.291", "H 1.883 -0.442 3.497", "H 1.234 0.944 3.161", "H -2.818 -1.128 -1.283", "H -1.783 -3.393 -0.970", "H 0.390 0.218 -2.919", "H 1.371 1.419 -2.874", "H -2.021 2.147 -1.078", "H 1.169 0.445 -0.863", "H 2.379 -0.236 -0.106", "H -0.794 -1.779 -2.620", "H -0.546 1.872 -1.493", "H -1.473 0.804 1.782", "H -0.811 1.413 0.447"], "saddle 3": ["O -0.027 -1.728 0.857", "Al -0.298 -1.259 -0.959", "Cl 0.109 -0.893 -3.116", "Cl -1.571 -3.033 -1.216", "Sb 2.522 -0.525 -0.711", "O 0.938 -0.048 2.615", "O -2.144 1.921 -2.359", "O -1.218 0.252 -0.599", "O -1.320 1.296 1.745", "H -0.710 -2.267 1.293", "H 0.368 -1.103 1.547", "H 3.421 -0.434 0.729", "H 2.945 0.995 -1.335", "H 1.011 -0.373 3.527", "H 3.635 -1.434 -1.611", "H 1.833 0.239 2.366", "H -1.795 1.743 -3.248", "H -3.107 1.841 -2.451", "H -1.275 0.680 0.328", "H -1.574 0.889 -1.300", "H -1.251 2.263 1.727", "H -0.493 0.976 2.170"]}, "run_times": ["search by a learned potential (OrbMol-v2) plus a model of solvation, 5 runs (13 to 22 atoms): 116 to 1,353 s each on 16 vCPUs (AMD EPYC, Intel Xeon).", "convergence of saddles, with the descents to their ends, by B3LYP-D4 in C-PCM water, in PySCF, 5 runs (22 atoms): 605 to 841 s each on 8 vCPUs (AMD EPYC, Intel Xeon).", "relaxation of the lowest candidates by B3LYP-D4 in C-PCM water, in PySCF, 6 runs (22 atoms): 38 to 633 s each on 8 vCPUs (AMD EPYC, Intel Xeon).", "vibrations by B3LYP-D4 in C-PCM water, in PySCF, 7 runs (22 atoms): 488 to 836 s each on 16 vCPUs (AMD EPYC, Intel Xeon).", "def2-TZVPD single points in PySCF, in four functionals in SMD water, and in ωB97M-V also in C-PCM and a vacuum, 15 runs (3 to 22 atoms): 18 to 723 s each on 4 vCPUs (AMD EPYC, Intel Xeon).", "search by a learned potential (OrbMol-v2) plus a model of solvation, 4 runs (3 to 9 atoms): 10 to 179 s each on 4 vCPUs (AMD EPYC).", "relaxation of the lowest candidates by B3LYP-D4 in C-PCM water, in PySCF, 5 runs (3 to 13 atoms): 12 to 143 s each on 4 vCPUs (AMD EPYC).", "vibrations by B3LYP-D4 in C-PCM water, in PySCF, 5 runs (3 to 13 atoms): 7 to 196 s each on 4 vCPUs (AMD EPYC, Intel Xeon)."]}